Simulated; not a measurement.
{"title": "GaCl₃(g) → GaCl₂* + Cl*, at two top atoms that face each other across a trough (bare Si and bare Si) on otherwise H-covered Si(110)", "sort": "dissociative adsorption", "process": "epitaxy on Si from the vapour, or its doping, pretreatment or contamination", "equation": "GaCl₃(g) → GaCl₂* + Cl*", "surface": "H-covered Si(110): unreconstructed. Each dangling bond bears H, except at the reacting site. The site is two top atoms that face each other across a trough (Si and Si), which are bare. What it costs to uncover a site isn't counted. In the equation, * marks a group on the surface.", "molecules": ["gallium trichloride"], "series": [{"series": "dissociative adsorption, as the site changes (reaction: GaCl₃(g) → GaCl₂* + Cl*; crystal: Si; face: (110); cover of the other sites: H)", "what_changes": "the site", "here": "at two top atoms that face each other across a trough (bare Si and bare Si)"}, {"series": "dissociative adsorption, as the reaction changes (crystal: Si; face: (110); cover of the other sites: H; at two top atoms that face each other across a trough (bare Si and bare Si))", "what_changes": "the reaction", "here": "GaCl₃(g) → GaCl₂* + Cl*"}], "method": {"slab": "The slab has 5 atomic layers, and was built at the bulk's r²SCAN+rVV10 lattice constants. Its lowest layer is held, as is the underside's ending of H. The top's reconstruction and cover were chosen, and weren't tested against others. For this record DFT relaxed all but the 24 held atoms of the slab's 82 (Si₆₀H₂₂), in a periodic cell of 11.53 by 10.87 Å at 90° (1.25 nm²) that is 25 Å high.", "dft": "Plane-wave PAW DFT in our DFT code, with a cutoff of 510 eV (around which the plane waves fade out), a 2×2 mesh of k-points shifted from Γ by 0.5 and 0.5 of a step, Gaussian smearing of 0.02 eV and a dipole correction. Each gas is one molecule in a box, at the same cutoff. Structures were converged on r²SCAN+rVV10's own forces, to 0.03 eV/Å unless a doubt says otherwise, by our optimiser, in which a learned potential only chooses the next point. Each energy is then a single point with a search for lower electronic states, magnetic ones included. The values in HSE06-D3(BJ), rev-vdW-DF2, RPBE and ωB97M-V are such single points on r²SCAN+rVV10's structures, and not those methods' own minima or saddles. RPBE has no dispersion term, so can put a state that dispersion binds, as it does a large adsorbed molecule, far too high.", "search": "Paths were searched with the potential PET-MAD (PET-MAD-S 1.6, learned from r²SCAN without spin), with D3(BJ) added. From 2 choices of reacting atoms it relaxed 80 poses with the bonds half made, tried to climb from 2 of them to saddles, and drove the bonds from 26 other starts, and found 26 paths, repeats included. One of the lowest paths was then tried in DFT. A lower path, or another reaction altogether, may exist. Any barrier between the gas and the path's start wasn't searched for in DFT."}, "known_errors": ["This sort of step missed our check against measurements. Against 3 measured activation energies of hydrides' and HCl's sticking on Si(001) and Ge(001), with zero-point terms added and the lowest of our mechanisms for each, r²SCAN+rVV10 was off by 0.33 eV on average (98% of their mean size), and too low in each. On the same structures the error was 0.26 eV (77%) in HSE06-D3(BJ), 0.21 eV (62%) in rev-vdW-DF2, 0.19 eV (57%) in RPBE. An apparent activation energy of sticking is only a rough measure of the saddle's energy from the gas.", "In 94 random steps of this kind, a second search with two to four times the tries found a path more than 0.1 eV lower, or one with no barrier, in 6, where barriers averaged 1.0 eV. Six slower ones hadn't ended, and neither search can find a mechanism that wasn't among its routes.", "On our structures, mostly of non-metals, VASP's single points repeated 133 of r²SCAN+rVV10's barriers to 0.008 eV on average (1% of their mean size), and 159 reaction energies to 0.012 eV (1%). A finer k-mesh moved such values by under 0.01 eV on average (under 1%), and by 0.17 eV at most.", "Energies are electronic ones, extrapolated to no smearing, with no zero-point, thermal or entropy terms and no spin–orbit coupling. They hold for this slab and coverage, and the slab's size wasn't varied for this case."], "reacting_bonds": {"site_and_mechanism": "GaCl₂ goes to a surface Si atom and Cl to the other", "bonds_to_form": ["Ga83–Si8", "Cl84–Si5"], "bonds_to_break": ["Ga83–Cl84"]}, "outcome": "No saddle was found, and the barrier is unknown. The path's start and end are nearly one structure, at -2.99 eV from the reactants apart, and the way there wasn't calculated.", "values": [{"quantity": "barrier", "definition": "No saddle was found, in r²SCAN+rVV10. The other methods didn't test that.", "eV": null}, {"quantity": "reaction energy", "definition": "The energy of the path's end less that of the reactants apart. It's negative where the step releases energy. The product is the minimum in which this path ends, and may not be the lowest.", "eV": null, "withheld_because": ["The path's end isn't the equation's product, since Ga83–Cl84 formed again as it relaxed."]}], "states": {"about": "All of these are r²SCAN+rVV10's, unless a key names another method. An atom's number is its place in the cell, and a bonded neighbour is any atom within about 1.3 times the sum of the covalent radii, which at a saddle can be a mere contact. Stiff vibrations are the harmonic ones above 1300 cm⁻¹, of the atoms around the reacting bonds alone. Bader's charges are left out where their basins were doubtful, and on a slab with covalent bonds between like atoms, where their signs can mislead. Löwdin's are on another scale, and are too positive by the electrons that their orbitals miss, as their mean shows. Atoms' moments are Hirshfeld's. A slab's gap and edges are those of the whole thin slab at its k-points, surface states and underside included, so they aren't the material's own. Those points omit Γ, so they can overstate even the slab's gap, and serve only to compare states. Where a molecule has no bound empty level, its LUMO is a state of its box. The dipole is the whole cell's, and is positive where its positive end is on top.", "in_order": [{"state": "the surface before the step", "is": "a minimum", "stiff_vibrations_per_cm": [2148, 2149, 2152, 2157], "bonded_neighbours_Å": {"Si5": "Si2 2.33, Si17 2.33, Si3 2.33", "Si8": "Si11 2.33, Si20 2.33, Si10 2.33"}, "loewdin_charges_e": {"Si5": 0.02, "Si8": 0.02, "mean of all atoms": 0.04}, "moments_muB": {"cell": 0.0, "Si8": 0.57, "Si5": -0.57}, "gap_eV": {"r²SCAN+rVV10": 1.21, "HSE06-D3(BJ)": 1.55}, "band_edges_from_the_vacuum_eV": {"r²SCAN+rVV10": {"highest_filled": -5.09, "lowest_empty": -3.88}, "HSE06-D3(BJ)": {"highest_filled": -5.27, "lowest_empty": -3.73}}, "dipole_e_Å": -0.02}, {"state": "the arriving gas", "is": "a molecule of GaCl₃", "lengths_Å": {"Ga83–Cl84": 2.1}, "bonded_neighbours_Å": {"Ga83": "Cl84 2.10, Cl85 2.10, Cl86 2.10", "Cl84": "Ga83 2.10"}, "loewdin_charges_e": {"Ga83": 0.85, "Cl84": -0.21, "mean of all atoms": 0.05}, "homo_lumo_gap_eV": {"r²SCAN+rVV10": 5.66, "HSE06-D3(BJ)": 6.6}}, {"state": "the path's end", "is": "a minimum", "lengths_Å": {"Ga83–Si8": 2.39, "Cl84–Si5": 2.14, "Ga83–Cl84": 2.69}, "stiff_vibrations_per_cm": [2153, 2160, 2161, 2175], "bonded_neighbours_Å": {"Si5": "Cl84 2.14, Si2 2.34, Si3 2.34, Si17 2.35", "Si8": "Si11 2.35, Si10 2.35, Si20 2.36, Ga83 2.39", "Ga83": "Cl86 2.15, Cl85 2.16, Cl84 2.69, Si8 2.39", "Cl84": "Si5 2.14, Ga83 2.69"}, "loewdin_charges_e": {"Si5": 0.34, "Si8": -0.05, "Ga83": 0.51, "Cl84": -0.15, "mean of all atoms": 0.04}, "gap_eV": {"r²SCAN+rVV10": 2.04, "HSE06-D3(BJ)": 2.47}, "dipole_e_Å": -0.63}]}, "structures": {"about": "Positions in Å of the reacting groups and the atoms that hold them, with the vacuum along +z. The slab is periodic in its plane, so two bonded atoms may be printed a cell apart. The minima and saddles are r²SCAN+rVV10's.", "the path's end": "Si2 3.81 1.33 14.87; Si3 7.70 1.35 14.88; Si5 5.74 2.64 14.82; Si8 3.87 6.82 14.91; Si10 1.93 8.15 14.89; Si11 5.78 8.18 14.87; Si17 5.77 4.10 12.97; Si20 3.84 5.43 13.00; Ga83 4.09 5.85 17.07; Cl84 5.75 3.77 16.64; Cl85 5.58 6.79 18.33; Cl86 2.58 4.93 18.29"}, "run_times": ["relaxations with the learned potential PET-MAD and D3(BJ) (82 atoms): 25 s on 8 vCPUs (AMD EPYC).", "r²SCAN+rVV10 relaxation in our DFT code, with the learned potential PET-MAD choosing the steps, 6 runs (82 to 86 atoms): 34 to 126 s each on 16 vCPUs (AMD EPYC).", "r²SCAN+rVV10 single point in our DFT code, with a search for lower electronic states, 7 runs (82 to 86 atoms): 100 to 260 s each on 16 vCPUs (AMD EPYC).", "search for the step's paths with the learned potential PET-MAD and D3(BJ) (86 atoms): 895 s on 16 vCPUs (AMD EPYC).", "r²SCAN+rVV10 relaxation of a molecule in our DFT code, with the learned potential PET-MAD choosing the steps (4 atoms): 15 s on 8 vCPUs (AMD EPYC).", "r²SCAN+rVV10 single point of a molecule in our DFT code, with a search for lower electronic states (4 atoms): 17 s on 8 vCPUs (AMD EPYC).", "r²SCAN+rVV10 search for saddles and their ends in our DFT code, with the learned potential PET-MAD choosing the steps (86 atoms): 577 s on 16 vCPUs (AMD EPYC).", "rev-vdW-DF2 single point of a molecule in our DFT code, with a search for lower electronic states (4 atoms): 13 s on 8 vCPUs (AMD EPYC).", "RPBE single point of a molecule in our DFT code, with a search for lower electronic states (4 atoms): 8 s on 8 vCPUs (AMD EPYC).", "HSE06-D3(BJ) single point of a molecule in our DFT code, with a search for lower electronic states (4 atoms): 15 s on 8 vCPUs (AMD EPYC).", "ωB97M-V single point of a molecule in our DFT code, with a search for lower electronic states (4 atoms): 29 s on 8 vCPUs (AMD EPYC).", "rev-vdW-DF2 single point in our DFT code, with a search for lower electronic states, 2 runs (82 to 86 atoms): 86 to 91 s each on 16 vCPUs (AMD EPYC).", "RPBE single point in our DFT code, with a search for lower electronic states, 2 runs (82 to 86 atoms): 45 to 83 s each on 16 vCPUs (AMD EPYC).", "HSE06-D3(BJ) single point in our DFT code, with a search for lower electronic states, 2 runs (82 to 86 atoms): 17 to 20 s each on one H200.", "ωB97M-V single point in our DFT code, with a search for lower electronic states, 2 runs (82 to 86 atoms): 35 to 38 s each on one H200.", "r²SCAN+rVV10 force constants by finite differences in our DFT code, 2 runs (82 to 86 atoms): 1,025 to 2,991 s each on 16 vCPUs (Intel Xeon).", "r²SCAN+rVV10 force constants by finite differences in our DFT code (4 atoms): 50 s on 8 vCPUs (AMD EPYC)."]}